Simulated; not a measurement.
{"material": "amorphous SiO₂/largely crystalline HfO₂ with an oxide layer of 50% Hg and 50% Lu", "family": "dipole layers between amorphous silica and largely crystalline hafnia", "design": {"dopant": "Lu", "codopant": "Hg", "share": 50}, "added_cations_1e14_per_cm2": {"Hg": 3.63, "Lu": 3.63}, "method": "Learned potentials made this structure. NEP89 quenched the two films, and PET-MAD relaxed them, and then, with every mass set to 25 u, melted the middle of the stack at 5000 K, held it at 3200 K for 4.5 ps, cooled it to 1400 K in 9 ps and then to 100 K, and relaxed it. r²SCAN at 500 eV (PAW, Γ point, dipole correction) then relaxed it for up to 12 steps, towards 0.12 eV/Å. Atoms tagged 0 stayed where the potentials put them, and those tagged 2 moved as one body. The undoped stacks' and crystalline oxides' values were calculated beforehand in the DFT code, with the same PAW files. A threshold shift is the vacuum step of a blank, which is the same stack with a layer of HfO₂, less this stack's.", "check_against_measurements": "This method missed its check: for six elements, differences between mean shifts were 0.32 V off, where 0.25 was allowed and predicting no change gives 0.44. That supports a large change's direction, and not its size. The other quantities are unchecked. No measured shift was compared for Hg. No measured shift was compared for Lu.", "limits": "There is no silicon channel, gate metal or fixed charge, and the layer was put at the interface by hand. The potentials have no explicit long-range electrostatics. PET-MAD's energies favour large dipoles more than r²SCAN's do, so it probably exaggerates differences between layers. The slab's free faces can set its gap. The melt's height is fixed by an assumed volume for each oxide, which the added thickness mostly repeats.", "note": "This is one small glass. Its step scatters from glass to glass by 0.6 to 1.2 V, depending on the layer, so only the mean of many is a prediction. A state's shares are as the DFT code divides it among the atoms, and another division would give other shares.", "zero_of_the_shifts": "The blank only adds HfO₂ to HfO₂, which should shift nothing, yet its vacuum step lies 0.26 ± 0.05 V from that of the stack with no layer, for an unknown cause. So the zero of these shifts is unsure by about that much, and those from the blank were mostly more negative than the measured ones.", "r2SCAN": {"vacuum_step_hafnia_less_silica_eV": -0.714, "slab_gap_eV": 1.318, "highest_filled_state_shares": {"Si": 0.01, "O": 0.86, "Hf": 0.01, "Lu": 0.07, "Hg": 0.06}, "lowest_empty_state_shares": {"Si": 0.02, "O": 0.5, "Hf": 0.02, "Lu": 0.01, "Hg": 0.44}, "threshold_shift_V": -1.204, "largest_force_left_eV_per_angstrom": 1.162, "dopants": {"Hg": {"effective_coordination_number": 2.85, "oxygen_bond_angstrom": 2.127, "share_of_its_oxygens_on_Si": 0.4, "share_of_its_oxygens_on_Hf": 0.4}, "Lu": {"effective_coordination_number": 5.1, "oxygen_bond_angstrom": 2.193, "share_of_its_oxygens_on_Si": 0.17, "share_of_its_oxygens_on_Hf": 0.78}}, "Si_O_Si_bridges": 44, "oxygens_on_one_Si": 8, "O_O_bonds": 0}, "structure_from_the_learned_potentials": {"cell_angstrom": [10.5, 10.5, 29.0], "elements": "Si Si O O Si O Si O O O O O Si O O O Si O O O O Si O O Si O O O O O Si O O O O O O Si O O Si O O O Si O O O O O O Si O Si O O O Si O Si Si O Si Si Si Si Si O Si O Si O O O O Hf O Hf O O Hf O O Hf Hf Hf O Hf Hf O Hf O O O O O O O O Hf Hf O O O Hf Hf O Hf O O O O O Hf O O Hf Hf O O O Hf O O O O O Hf O O O Hf Hf O O O O Hf Hf Hf O O O O O Lu O Hg Hg Lu O O O Lu Hg O O O O Lu O Hg", "tags": "111011001010100101001111001110011000111011100111001000000111101000000110222122221111121121111222212122212212221121122211112111211122212211212121111111111111111111", "positions_angstrom": [[9.328, 8.674, 11.254], [10.003, 4.497, 11.343], [9.49, 7.667, 9.989], [8.092, 8.083, 7.74], [0.122, 2.496, 9.009], [8.922, 5.229, 17.838], [3.524, 4.917, 7.765], [3.116, 3.634, 6.821], [2.45, 9.176, 10.503], [4.098, 6.416, 5.274], [4.05, 2.852, 11.323], [0.769, 2.7, 5.844], [1.794, 9.781, 11.884], [2.774, 8.664, 6.243], [2.64, 6.227, 7.406], [7.564, 1.662, 9.782], [5.498, 5.743, 5.906], [0.158, 3.553, 10.205], [1.29, 6.825, 5.318], [4.812, 10.078, 5.837], [4.882, 8.407, 9.949], [4.714, 3.437, 9.963], [8.601, 5.001, 15.242], [4.453, 0.32, 10.741], [6.309, 0.128, 6.032], [5.06, 5.32, 7.412], [5.89, 8.25, 12.51], [4.281, 6.343, 11.542], [3.558, 4.419, 9.306], [6.863, 2.955, 7.475], [2.055, 2.389, 6.8], [5.092, 2.179, 9.014], [0.077, 7.297, 16.156], [10.346, 6.828, 7.659], [1.585, 2.335, 8.359], [8.13, 5.674, 8.753], [2.224, 0.885, 11.939], [8.794, 0.92, 10.556], [4.577, 1.122, 13.268], [6.619, 6.899, 5.85], [9.324, 2.36, 13.394], [10.084, 1.085, 9.569], [6.714, 6.725, 10.615], [3.594, 10.123, 8.272], [2.75, 7.057, 6.012], [8.428, 4.753, 11.121], [6.095, 4.261, 10.113], [8.404, 9.874, 10.669], [6.418, 1.572, 5.272], [9.166, 7.465, 5.418], [9.181, 1.498, 11.999], [3.431, 10.082, 6.666], [10.021, 4.987, 5.907], [7.791, 7.989, 6.132], [2.642, 0.963, 6.302], [6.151, 4.342, 5.298], [6.517, 0.387, 7.617], [5.394, 7.458, 11.187], [0.238, 9.339, 11.759], [3.854, 9.642, 9.809], [3.82, 1.32, 11.861], [9.66, 3.036, 7.828], [7.306, 5.323, 10.127], [9.029, 7.041, 8.579], [10.364, 6.546, 6.048], [6.956, 3.012, 5.842], [6.589, 1.735, 8.502], [8.534, 3.008, 5.445], [9.867, 3.431, 6.253], [10.019, 3.746, 12.782], [7.256, 8.49, 13.427], [7.341, 9.453, 5.579], [5.894, 7.441, 23.721], [8.286, 9.19, 21.714], [3.086, 0.44, 23.669], [8.203, 2.035, 19.497], [5.565, 2.191, 21.91], [9.703, 0.437, 22.2], [5.894, 0.441, 23.722], [3.037, 9.192, 21.712], [1.421, 2.384, 15.843], [1.942, 0.338, 19.656], [3.064, 7.865, 15.82], [2.961, 2.156, 19.526], [1.725, 7.097, 17.178], [7.038, 9.19, 23.299], [1.698, 0.294, 16.196], [0.782, 0.066, 18.036], [4.452, 7.441, 22.195], [3.989, 7.384, 20.026], [3.435, 9.335, 19.556], [9.59, 0.445, 20.002], [9.347, 7.494, 20.134], [5.565, 5.69, 21.909], [3.036, 2.192, 21.712], [0.644, 0.437, 23.725], [3.036, 5.694, 21.713], [7.17, 0.196, 18.995], [8.334, 3.941, 23.674], [0.14, 4.011, 18.365], [1.79, 5.688, 23.3], [5.894, 3.942, 23.723], [0.315, 9.189, 21.912], [7.834, 2.419, 14.003], [7.039, 5.69, 23.3], [1.789, 2.188, 23.3], [6.318, 5.803, 19.465], [7.039, 2.189, 23.3], [0.644, 3.938, 23.728], [3.085, 3.94, 23.668], [7.59, 7.682, 18.174], [1.062, 5.954, 18.766], [8.286, 2.192, 21.715], [8.198, 5.897, 19.575], [2.471, 9.19, 13.23], [3.086, 7.441, 23.671], [9.702, 7.438, 22.2], [4.453, 3.941, 22.196], [4.406, 0.566, 20.111], [4.826, 9.289, 18.147], [9.249, 3.957, 20.068], [2.891, 5.432, 19.647], [0.314, 5.688, 21.913], [1.65, 3.759, 19.745], [1.202, 2.121, 17.928], [9.65, 9.529, 17.757], [0.314, 2.189, 21.915], [5.622, 0.862, 17.729], [4.126, 3.884, 20.07], [7.324, 10.096, 13.666], [0.646, 7.438, 23.725], [1.791, 9.187, 23.299], [9.702, 3.938, 22.201], [1.887, 8.779, 18.248], [8.335, 7.441, 23.674], [8.335, 0.439, 23.672], [6.065, 5.29, 16.667], [8.511, 9.212, 19.302], [4.454, 0.442, 22.197], [6.278, 1.055, 14.395], [5.564, 9.191, 21.909], [6.509, 1.946, 16.187], [8.286, 5.692, 21.715], [3.471, 5.978, 17.797], [10.45, 1.986, 14.502], [3.292, 9.811, 15.169], [0.364, 5.849, 11.37], [1.96, 7.036, 13.978], [0.073, 5.339, 14.513], [8.509, 6.883, 16.261], [0.891, 4.23, 16.49], [3.933, 1.869, 17.825], [7.271, 7.741, 14.817], [7.655, 3.709, 16.644], [2.335, 6.076, 11.307], [8.572, 8.03, 12.518], [3.107, 2.983, 15.116], [6.593, 2.641, 18.612], [9.188, 2.547, 17.829], [5.427, 7.003, 18.037], [5.192, 10.461, 15.755], [4.485, 4.186, 15.992]]}, "structure_after_r2SCAN": {"cell_angstrom": [10.5, 10.5, 29.0], "elements": "Si Si O O Si O Si O O O O O Si O O O Si O O O O Si O O Si O O O O O Si O O O O O O Si O O Si O O O Si O O O O O O Si O Si O O O Si O Si Si O Si Si Si Si Si O Si O Si O O O O Hf O Hf O O Hf O O Hf Hf Hf O Hf Hf O Hf O O O O O O O O Hf Hf O O O Hf Hf O Hf O O O O O Hf O O Hf Hf O O O Hf O O O O O Hf O O O Hf Hf O O O O Hf Hf Hf O O O O O Lu O Hg Hg Lu O O O Lu Hg O O O O Lu O Hg", "tags": "111011001010100101001111001110011000111011100111001000000111101000000110222122221111121121111222212122212212221121122211112111211122212211212121111111111111111111", "positions_angstrom": [[9.28, 8.678, 11.162], [9.984, 4.404, 11.482], [9.55, 7.56, 10.016], [8.092, 8.083, 7.74], [0.138, 2.571, 9.036], [8.407, 4.969, 17.497], [3.524, 4.917, 7.765], [3.116, 3.634, 6.821], [2.426, 9.104, 10.5], [4.098, 6.416, 5.274], [3.907, 2.852, 11.214], [0.769, 2.7, 5.844], [1.751, 9.724, 11.863], [2.774, 8.664, 6.243], [2.64, 6.227, 7.406], [7.561, 1.686, 9.763], [5.498, 5.743, 5.906], [0.208, 3.684, 10.218], [1.29, 6.825, 5.318], [4.812, 10.078, 5.837], [4.82, 8.328, 9.838], [4.702, 3.449, 9.941], [7.8, 5.228, 14.9], [4.409, 0.274, 10.718], [6.309, 0.128, 6.032], [5.06, 5.32, 7.412], [5.81, 8.378, 12.334], [4.349, 6.275, 11.515], [3.56, 4.462, 9.307], [6.863, 2.955, 7.475], [2.055, 2.389, 6.8], [5.093, 2.184, 9.01], [-0.339, 6.942, 15.648], [10.346, 6.828, 7.659], [1.585, 2.335, 8.359], [8.13, 5.674, 8.753], [2.19, 0.816, 11.919], [8.741, 0.892, 10.525], [4.6, 1.308, 13.126], [6.619, 6.899, 5.85], [9.128, 2.088, 13.466], [10.108, 1.193, 9.687], [6.733, 6.724, 10.597], [3.594, 10.123, 8.272], [2.75, 7.057, 6.012], [8.462, 4.793, 11.156], [6.106, 4.242, 10.143], [8.402, 9.823, 10.438], [6.418, 1.572, 5.272], [9.166, 7.465, 5.418], [8.899, 1.331, 12.05], [3.431, 10.082, 6.666], [10.021, 4.987, 5.907], [7.791, 7.989, 6.132], [2.642, 0.963, 6.302], [6.151, 4.342, 5.298], [6.517, 0.387, 7.617], [5.378, 7.442, 11.096], [0.169, 9.346, 11.694], [3.816, 9.595, 9.789], [3.755, 1.326, 11.779], [9.66, 3.036, 7.828], [7.319, 5.313, 10.13], [9.029, 7.041, 8.579], [10.364, 6.546, 6.048], [6.956, 3.012, 5.842], [6.589, 1.735, 8.502], [8.534, 3.008, 5.445], [9.867, 3.431, 6.253], [9.898, 3.466, 12.811], [7.143, 8.636, 13.261], [7.341, 9.453, 5.579], [5.221, 7.023, 23.383], [7.614, 8.772, 21.376], [2.414, 0.022, 23.331], [7.514, 1.643, 19.164], [4.892, 1.773, 21.572], [9.031, 0.019, 21.861], [5.221, 0.023, 23.384], [2.364, 8.774, 21.374], [1.283, 1.892, 15.784], [1.246, -0.152, 19.352], [2.454, 7.167, 15.439], [2.184, 1.721, 19.222], [1.159, 6.556, 16.945], [6.365, 8.772, 22.961], [1.254, -0.211, 16.091], [0.057, -0.424, 17.79], [3.779, 7.023, 21.857], [3.369, 6.983, 19.683], [2.734, 8.897, 19.215], [8.948, 0.006, 19.572], [8.684, 7.083, 19.799], [4.892, 5.272, 21.571], [2.363, 1.774, 21.374], [-0.028, 0.019, 23.387], [2.363, 5.276, 21.374], [6.512, -0.208, 18.546], [7.662, 3.523, 23.335], [-0.549, 3.568, 18.075], [1.117, 5.27, 22.962], [5.221, 3.524, 23.385], [-0.358, 8.771, 21.574], [7.719, 2.377, 14.245], [6.366, 5.272, 22.962], [1.117, 1.77, 22.962], [5.712, 5.214, 19.07], [6.366, 1.771, 22.962], [-0.029, 3.52, 23.39], [2.412, 3.522, 23.33], [6.792, 7.335, 17.99], [0.396, 5.5, 18.465], [7.613, 1.774, 21.377], [7.554, 5.454, 19.278], [2.222, 9.047, 13.258], [2.413, 7.023, 23.333], [9.029, 7.02, 21.862], [3.78, 3.523, 21.857], [3.737, 0.157, 19.653], [3.856, 8.897, 17.561], [8.57, 3.553, 19.727], [2.189, 4.947, 19.389], [-0.359, 5.27, 21.575], [0.898, 3.318, 19.501], [0.407, 1.648, 17.731], [8.982, 8.859, 17.429], [-0.359, 1.771, 21.577], [4.923, 0.74, 17.533], [3.39, 3.426, 19.718], [7.252, 10.22, 13.481], [-0.027, 7.02, 23.386], [1.118, 8.769, 22.961], [9.029, 3.52, 21.862], [1.176, 8.255, 17.965], [7.662, 7.023, 23.336], [7.663, 0.021, 23.334], [5.438, 5.116, 16.219], [7.784, 8.818, 19.051], [3.781, 0.024, 21.859], [6.0, 0.962, 14.396], [4.892, 8.773, 21.571], [5.758, 1.985, 16.051], [7.613, 5.274, 21.377], [2.823, 5.496, 17.526], [10.26, 1.57, 14.464], [3.066, 9.187, 15.549], [0.431, 5.705, 11.883], [0.794, 7.376, 13.801], [-0.659, 4.788, 14.694], [8.016, 6.969, 16.203], [0.513, 3.794, 16.272], [3.019, 1.546, 17.357], [7.09, 7.937, 14.656], [7.133, 3.658, 16.135], [2.415, 5.927, 11.603], [8.499, 8.094, 12.442], [2.618, 2.746, 14.674], [5.778, 2.216, 18.59], [8.391, 2.29, 17.478], [4.772, 6.474, 17.776], [4.938, 10.24, 15.573], [3.973, 3.995, 15.387]]}, "run_times": ["melt and quench of 2 cells with the learned potential PET-MAD, 64 runs (162 atoms): 2,402 to 5,779 s each on 4 vCPUs (AMD EPYC, Intel Xeon).", "r²SCAN relaxation, 122 runs (162 atoms): 155 to 1,559 s each on 16 vCPUs (AMD EPYC, Intel Xeon).", "HSE06 single point, 3 runs (162 atoms): 502 to 911 s each on 16 vCPUs (AMD EPYC, Intel Xeon)."]}